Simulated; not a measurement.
{"formula": "AgMgGaF6", "space_group": "P-31c", "property": "band gap", "method": {"name": "HSE06, without phonons or spin–orbit coupling, but for the values that name the coupling", "program": "dft", "known_error": "In our tests on ten ionic halides to which it gave 4 to 6 eV, HSE06 was 1.1 to 2.6 eV narrower than the measured band gap."}, "values": {"band_gap_eV": 4.56, "gap_type": "direct", "valence_top_at": "Γ", "conduction_bottom_at": "Γ", "least_direct_gap_eV": 4.56, "band_gap_with_spin_orbit_eV": 4.47}, "structure": {"cell": {"a": 5.202, "c": 10.284}, "sites": [["Ag", "2b", 0, 0, 0], ["Mg", "2c", "1/3", "2/3", 0.25], ["Ga", "2d", "2/3", "1/3", 0.25], ["F", "12i", 0.0132, 0.3806, 0.6482]], "relaxed_in": "r²SCAN", "starting_structure": "a calculated one from the Alexandria database"}, "ground_state": {"method": "r²SCAN", "program": "dft", "energy_above_hull_meV_per_atom": 28, "band_gap_eV": 2.98, "magnetic_order": "none"}, "notes_on_the_results": {"notes": ["The gap with spin–orbit coupling is HSE06's, less the 0.09 eV that the coupling takes from the gap in r²SCAN on this structure."]}, "run_times": {"this_property": ["HSE06 single point with band energies (18 atoms, 48 k-points, bands at 4 k-points): 32 s on 16 vCPUs (AMD EPYC).", "r²SCAN+SOC single point with band energies (18 atoms, 48 k-points, with a search for the band edges over many further k-points): 13 s on 16 vCPUs (AMD EPYC).", "Together these used 12 vCPU-minutes.", "Of these, the runs added for a study of the band edges with spin–orbit coupling (methods run: r²SCAN+SOC) used 3.5 vCPU-minutes.", "A calculation may also rest on runs that weren't added for it."]}}